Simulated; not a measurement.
{"material": "amorphous SiO₂/largely crystalline HfO₂ with an oxide layer of 75% Y and 25% Eu", "family": "dipole layers between amorphous silica and largely crystalline hafnia", "design": {"dopant": "Y", "codopant": "Eu", "share": 25}, "added_cations_1e14_per_cm2": {"Eu": 1.81, "Y": 5.44}, "method": "Learned potentials made this structure. NEP89 quenched the two films, and PET-MAD relaxed them, and then, with every mass set to 25 u, melted the middle of the stack at 5000 K, held it at 3200 K for 4.5 ps, cooled it to 1400 K in 9 ps and then to 100 K, and relaxed it. r²SCAN in VASP at 420 eV (PAW, Γ point, dipole correction) then relaxed it for up to 12 steps, towards 0.12 eV/Å. Atoms tagged 0 stayed where the potentials put them, and those tagged 2 moved as one body. A threshold shift is the vacuum step of a blank, which is the same stack with a layer of HfO₂, less this stack's. The learned potential is poor for open 4f shells, so it melted Y in place of Eu, and only the DFT relaxation tells the two apart. There Eu is trivalent, with its 4f electrons held in the core, so their levels are left out of the gap. Our DFT code has no PAW file of Eu, Gd or Yb with 4f in the core, so VASP calculated these cells. The undoped ones are our DFT code's.", "check_against_measurements": "This method missed its check: for six elements, differences between mean shifts were 0.32 V off, where 0.25 was allowed and predicting no change gives 0.44. That supports a large change's direction, and not its size. The other quantities are unchecked. No measured shift was compared for Eu. Measured with Y alone, in other stacks: −0.14 V for 0.1 nm of its oxide, and −0.22 V for 0.7 nm (Zheng et al., IEEE Transactions on Electron Devices, 2022).", "limits": "There is no silicon channel, gate metal or fixed charge, and the layer was put at the interface by hand. The potentials have no explicit long-range electrostatics. PET-MAD's energies favour large dipoles more than r²SCAN's do, so it probably exaggerates differences between layers. The slab's free faces can set its gap. The melt's height is fixed by an assumed volume for each oxide, which the added thickness mostly repeats.", "note": "This is one small glass. Its step scatters from glass to glass by 0.6 to 1.2 V, depending on the layer, so only the mean of many is a prediction. A state's shares are of its weight inside VASP's PAW spheres, and another division would give other shares.", "zero_of_the_shifts": "The blank only adds HfO₂ to HfO₂, which should shift nothing, yet its vacuum step lies 0.26 ± 0.05 V from that of the stack with no layer, for an unknown cause. So the zero of these shifts is unsure by about that much, and those from the blank were mostly more negative than the measured ones.", "threshold_shift_of_all_cells_V": {"mean": -0.601, "standard_error": 0.073, "cells": 128, "mean_from_the_stack_with_no_layer": -0.336}, "r2SCAN": {"vacuum_step_hafnia_less_silica_eV": -0.312, "slab_gap_eV": 3.818, "highest_filled_state_shares": {"O": 0.94, "Si": 0.0, "Hf": 0.06, "Y": 0.0, "Eu": 0.0}, "lowest_empty_state_shares": {"O": 0.23, "Si": 0.01, "Hf": 0.5, "Y": 0.13, "Eu": 0.13}, "threshold_shift_V": -0.704, "largest_force_left_eV_per_angstrom": 0.09, "dopants": {"Eu": {"effective_coordination_number": 4.87, "oxygen_bond_angstrom": 2.309, "share_of_its_oxygens_on_Si": 0.42, "share_of_its_oxygens_on_Hf": 0.75}, "Y": {"effective_coordination_number": 5.5, "oxygen_bond_angstrom": 2.256, "share_of_its_oxygens_on_Si": 0.48, "share_of_its_oxygens_on_Hf": 0.63}}, "Si_O_Si_bridges": 40, "oxygens_on_one_Si": 16, "O_O_bonds": 0}, "structure_from_the_learned_potentials": {"cell_angstrom": [10.5, 10.5, 29.0], "elements": "O Si O O O Si Si Si Si O O Si O O O O Si O O O O O O Si O Si O O O O O Si O O O O Si O O Si O O Si O Si Si O O O Si Si Si Si O Si Si O Si O O O Si Si O O O O O O O O O O Hf O O O Hf Hf Hf O O O Hf O O O O Hf Hf Hf Hf O Hf Hf O O O O O Hf Hf O O O Hf Hf Hf O O O O O O O Hf O O O O O O O Hf O O Hf Hf Hf O O Hf O O O O Hf O O O O O O Hf O Y Y O O O O O O Y O Eu Y O Y Eu O O Y O", "tags": "10011101111111000001100011010111011110101011100001010001110100000111000122221112212121111111212211222121222122221112111221121212211122112211221211111111111111111111", "positions_angstrom": [[3.46, 7.884, 11.674], [4.524, 10.298, 5.681], [1.972, 4.996, 6.227], [3.128, 0.089, 9.403], [2.114, 4.5, 10.777], [6.006, 3.542, 13.44], [3.104, 3.962, 6.798], [10.198, 6.606, 12.095], [4.918, 8.422, 11.242], [1.079, 8.786, 9.755], [7.154, 8.693, 14.19], [10.091, 0.908, 10.689], [2.756, 0.764, 11.79], [7.206, 2.653, 10.101], [4.598, 0.019, 7.319], [3.506, 0.895, 5.018], [0.924, 6.164, 6.693], [7.426, 4.479, 6.074], [9.435, 8.549, 8.391], [2.364, 9.343, 13.954], [7.48, 0.648, 12.147], [1.912, 10.171, 6.623], [0.801, 6.593, 8.262], [9.848, 1.529, 6.026], [1.533, 3.04, 13.137], [5.587, 9.017, 13.939], [3.828, 8.836, 5.457], [7.442, 1.577, 15.994], [4.62, 3.964, 6.13], [8.86, 6.828, 12.945], [4.636, 4.959, 10.546], [0.077, 7.696, 9.225], [3.237, 8.404, 7.976], [4.84, 2.572, 13.069], [0.915, 7.489, 12.719], [6.161, 3.767, 15.039], [2.604, 1.312, 10.284], [7.57, 10.186, 7.275], [6.902, 3.717, 17.452], [2.565, 8.672, 6.501], [0.985, 1.43, 10.04], [9.697, 3.078, 6.432], [6.332, 2.687, 16.306], [5.967, 7.195, 11.367], [5.901, 5.606, 11.276], [2.15, 1.126, 5.901], [9.974, 0.565, 7.339], [9.91, 5.659, 6.309], [6.497, 2.114, 6.662], [3.398, 4.189, 9.838], [7.138, 0.727, 6.091], [7.747, 2.068, 11.524], [8.919, 4.444, 6.78], [8.658, 4.427, 8.399], [4.135, 9.626, 8.604], [7.346, 4.091, 9.306], [5.128, 9.033, 9.739], [1.783, 4.446, 12.376], [6.092, 4.233, 8.277], [10.27, 10.359, 11.916], [2.488, 2.455, 6.797], [8.942, 10.105, 8.157], [6.124, 3.7, 6.733], [1.508, 7.546, 6.019], [8.492, 1.073, 5.246], [7.245, 5.175, 10.499], [8.99, 0.344, 9.629], [9.952, 6.879, 10.514], [3.309, 4.565, 8.263], [6.03, 0.002, 5.145], [0.724, 1.404, 5.169], [3.521, 2.577, 9.922], [3.592, 2.832, 22.164], [5.342, 3.949, 22.445], [0.096, 5.359, 21.963], [5.336, 5.32, 23.914], [3.395, 8.821, 17.301], [7.137, 10.083, 19.539], [6.872, 6.753, 20.123], [7.095, 1.366, 23.555], [7.093, 0.11, 21.973], [1.021, 2.027, 19.409], [1.841, 0.07, 23.927], [4.706, 10.433, 16.863], [7.09, 8.083, 22.156], [0.733, 0.606, 17.337], [1.916, 9.325, 20.259], [5.25, 4.023, 20.239], [2.827, 7.288, 13.811], [3.602, 8.881, 19.362], [0.129, 3.724, 19.498], [8.687, 4.842, 17.095], [3.581, 5.36, 21.964], [7.008, 3.381, 19.54], [8.846, 3.948, 22.448], [8.839, 5.323, 23.915], [6.282, 9.698, 17.665], [3.719, 0.408, 18.646], [8.848, 0.07, 23.925], [5.343, 0.071, 23.928], [5.34, 9.201, 22.455], [3.567, 5.241, 19.763], [3.59, 0.108, 21.971], [6.863, 1.508, 19.302], [0.095, 2.833, 22.166], [3.586, 6.611, 23.549], [1.843, 3.95, 22.452], [1.65, 6.378, 17.519], [0.094, 0.111, 21.967], [0.089, 8.085, 22.159], [5.346, 2.513, 23.974], [1.835, 7.763, 23.978], [8.866, 3.476, 20.37], [8.824, 10.366, 18.103], [2.791, 4.613, 17.927], [3.594, 1.364, 23.555], [7.735, 5.356, 19.035], [0.302, 8.044, 17.641], [5.025, 6.691, 19.589], [1.845, 2.513, 23.982], [5.341, 7.761, 23.977], [1.993, 7.02, 15.644], [2.572, 6.96, 19.163], [7.088, 6.614, 23.544], [9.78, 1.414, 14.61], [7.085, 5.359, 21.959], [8.896, 8.447, 17.283], [8.841, 9.201, 22.451], [0.095, 1.362, 23.555], [8.161, 6.752, 16.421], [0.001, 5.293, 18.028], [9.388, 1.164, 16.615], [7.097, 2.834, 22.161], [8.836, 7.763, 23.976], [5.444, 9.162, 20.315], [4.929, 2.056, 16.773], [1.839, 9.201, 22.452], [3.588, 8.084, 22.165], [2.827, 0.819, 15.9], [1.848, 4.324, 20.368], [1.839, 5.321, 23.925], [8.844, 2.514, 23.982], [8.866, 9.578, 20.456], [0.089, 6.615, 23.548], [9.407, 2.254, 11.409], [3.398, 1.116, 13.813], [1.524, 9.449, 16.058], [7.741, 7.997, 18.942], [9.536, 9.54, 15.671], [0.197, 5.04, 12.371], [5.053, 10.265, 14.811], [7.493, 3.144, 12.782], [2.769, 5.4, 13.202], [8.8, 10.132, 13.587], [8.868, 4.576, 15.131], [2.561, 1.991, 17.761], [0.188, 10.476, 19.657], [5.961, 5.112, 12.865], [1.729, 9.282, 11.651], [7.396, 6.442, 14.359], [5.307, 9.496, 12.397], [9.557, 2.973, 17.636], [9.798, 3.281, 13.593], [4.833, 7.593, 14.252]]}, "structure_after_r2SCAN": {"cell_angstrom": [10.5, 10.5, 29.0], "elements": "O Si O O O Si Si Si Si O O Si O O O O Si O O O O O O Si O Si O O O O O Si O O O O Si O O Si O O Si O Si Si O O O Si Si Si Si O Si Si O Si O O O Si Si O O O O O O O O O O Hf O O O Hf Hf Hf O O O Hf O O O O Hf Hf Hf Hf O Hf Hf O O O O O Hf Hf O O O Hf Hf Hf O O O O O O O Hf O O O O O O O Hf O O Hf Hf Hf O O Hf O O O O Hf O O O O O O Hf O Y Y O O O O O O Y O Eu Y O Y Eu O O Y O", "tags": "10011101111111000001100011010111011110101011100001010001110100000111000122221112212121111111212211222121222122221112111221121212211122112211221211111111111111111111", "positions_angstrom": [[3.556, 8.062, 11.649], [4.524, 10.298, 5.681], [1.972, 4.996, 6.227], [3.169, 0.112, 9.448], [2.222, 4.596, 10.835], [6.068, 3.764, 13.386], [3.104, 3.962, 6.798], [10.276, 6.817, 12.116], [5.02, 8.566, 11.207], [1.125, 8.846, 9.686], [7.218, 9.025, 14.163], [10.132, 1.05, 10.597], [2.713, 0.989, 11.738], [7.194, 2.727, 10.123], [4.598, 0.019, 7.319], [3.506, 0.895, 5.018], [0.924, 6.164, 6.693], [7.426, 4.479, 6.074], [9.435, 8.549, 8.391], [2.422, 9.608, 13.871], [7.576, 0.804, 12.19], [1.912, 10.171, 6.623], [0.801, 6.593, 8.262], [9.848, 1.529, 6.026], [1.646, 3.288, 13.23], [5.658, 9.35, 13.86], [3.828, 8.836, 5.457], [7.554, 1.986, 15.898], [4.62, 3.964, 6.13], [8.938, 7.093, 12.945], [4.694, 5.124, 10.467], [0.113, 7.737, 9.214], [3.237, 8.404, 7.976], [4.9, 2.806, 12.99], [1.001, 7.721, 12.68], [6.21, 4.1, 14.961], [2.635, 1.432, 10.201], [7.57, 10.186, 7.275], [6.982, 4.127, 17.365], [2.565, 8.672, 6.501], [1.02, 1.548, 9.891], [9.697, 3.078, 6.432], [6.424, 3.059, 16.253], [6.076, 7.348, 11.321], [5.962, 5.764, 11.203], [2.15, 1.126, 5.901], [9.974, 0.565, 7.339], [9.91, 5.659, 6.309], [6.497, 2.114, 6.662], [3.462, 4.279, 9.843], [7.138, 0.727, 6.091], [7.81, 2.208, 11.533], [8.919, 4.444, 6.78], [8.658, 4.427, 8.399], [4.135, 9.626, 8.604], [7.346, 4.135, 9.301], [5.202, 9.078, 9.668], [1.892, 4.675, 12.433], [6.092, 4.233, 8.277], [10.373, 10.522, 11.828], [2.488, 2.455, 6.797], [8.942, 10.105, 8.157], [6.124, 3.7, 6.733], [1.508, 7.546, 6.019], [8.492, 1.073, 5.246], [7.29, 5.277, 10.437], [9.008, 0.404, 9.6], [10.006, 6.971, 10.527], [3.309, 4.565, 8.263], [6.03, 0.002, 5.145], [0.724, 1.404, 5.169], [3.603, 2.662, 9.872], [3.64, 3.502, 22.004], [5.39, 4.618, 22.286], [0.144, 6.028, 21.804], [5.384, 5.989, 23.755], [3.451, 9.221, 17.212], [7.171, 10.615, 19.358], [6.857, 7.268, 19.963], [7.143, 2.035, 23.395], [7.141, 0.778, 21.813], [1.094, 2.467, 19.346], [1.889, 0.739, 23.767], [4.739, 10.81, 16.727], [7.138, 8.752, 21.996], [0.798, 1.027, 17.256], [1.995, 9.861, 20.14], [5.325, 4.669, 20.114], [2.894, 7.585, 13.809], [3.671, 9.322, 19.274], [0.211, 4.151, 19.436], [8.758, 5.235, 17.046], [3.629, 6.029, 21.804], [7.054, 3.892, 19.483], [8.894, 4.617, 22.288], [8.887, 5.992, 23.756], [6.337, 10.124, 17.514], [3.816, 0.812, 18.522], [8.896, 0.739, 23.765], [5.391, 0.74, 23.768], [5.388, 9.87, 22.296], [3.612, 5.807, 19.636], [3.638, 0.778, 21.812], [6.899, 2.039, 19.117], [0.143, 3.502, 22.006], [3.634, 7.28, 23.389], [1.891, 4.619, 22.292], [1.66, 6.832, 17.486], [0.142, 0.78, 21.808], [0.137, 8.754, 21.999], [5.394, 3.182, 23.815], [1.883, 8.432, 23.819], [8.906, 4.087, 20.228], [8.854, 10.788, 17.929], [2.895, 5.164, 17.82], [3.642, 2.033, 23.395], [7.681, 5.861, 18.873], [0.337, 8.486, 17.601], [5.009, 7.325, 19.392], [1.893, 3.182, 23.822], [5.389, 8.43, 23.817], [2.029, 7.398, 15.599], [2.546, 7.465, 19.118], [7.136, 7.282, 23.384], [9.907, 1.698, 14.529], [7.133, 6.028, 21.8], [8.946, 8.847, 17.191], [8.889, 9.87, 22.292], [0.143, 2.031, 23.396], [8.256, 7.124, 16.366], [0.056, 5.702, 17.972], [9.474, 1.588, 16.529], [7.145, 3.503, 22.002], [8.884, 8.432, 23.816], [5.505, 9.735, 20.18], [5.01, 2.422, 16.67], [1.887, 9.87, 22.292], [3.636, 8.753, 22.005], [2.878, 1.177, 15.808], [1.907, 4.858, 20.218], [1.887, 5.99, 23.766], [8.892, 3.183, 23.822], [8.884, 10.186, 20.309], [0.137, 7.284, 23.389], [9.458, 2.405, 11.319], [3.344, 1.479, 13.723], [1.564, 9.828, 15.98], [7.815, 8.503, 18.864], [9.67, 9.861, 15.591], [0.305, 5.264, 12.407], [5.076, 10.604, 14.682], [7.559, 3.328, 12.752], [2.859, 5.676, 13.224], [8.962, 10.317, 13.544], [8.914, 4.884, 15.091], [2.661, 2.451, 17.687], [0.247, 10.919, 19.495], [6.008, 5.302, 12.78], [1.822, 9.452, 11.551], [7.358, 6.727, 14.334], [5.425, 9.703, 12.279], [9.656, 3.373, 17.553], [9.816, 3.566, 13.57], [4.907, 7.915, 14.203]]}, "run_times": ["melt and quench of 2 cells with the learned potential PET-MAD, 64 runs (164 atoms): 2,312 to 5,777 s each on 4 vCPUs (AMD EPYC, Intel Xeon).", "r²SCAN relaxation in VASP, 128 runs (164 atoms): 1,114 to 4,416 s each on 16 vCPUs (AMD EPYC, Intel Xeon).", "HSE06 single point in VASP, 4 runs (164 atoms): 1,417 to 2,151 s each on 16 vCPUs (AMD EPYC)."]}